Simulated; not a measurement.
{"formula": "CaVO2", "space_group": "R-3m", "property": "band gap", "method": {"name": "HSE06, without phonons or spin–orbit coupling", "program": "dft", "known_error": "In our tests on seven magnetic oxides of Ti or V, HSE06's gap was 0.9 to 2.2 eV wider than the measured one."}, "notes": ["Whether the gap is direct is judged in the zone of the magnetic cell, which is 4 times as large as the crystal's primitive cell and folds its bands.", "Excitations within a partly filled d shell can absorb light far below this gap.", "The remaining notes are on the crystal's structure and ground state.", "r²SCAN+U can choose the wrong magnetic order, or give one to a crystal that really has none."], "caution": "The crystal's structure or ground state is in some doubt; see the notes after the results.", "values": {"band_gap_eV": 3.3, "gap_type": "indirect", "least_direct_gap_eV": 3.37, "sizes_of_the_largest_moments_within_atomic_spheres_μB": {"V": 2.22}}, "structure": {"cell": {"a": 3.23, "c": 15.419}, "sites": [["Ca", "3a", 0, 0, 0], ["V", "3b", 0, 0, 0.5], ["O", "6c", 0, 0, 0.2422]], "relaxed_in": "r²SCAN+U (U = 1 eV on V)", "starting_structure": "a calculated one from the Open Quantum Materials Database"}, "ground_state": {"method": "r²SCAN+U", "program": "dft", "energy_above_hull_meV_per_atom": 26, "band_gap_eV": 2.5, "magnetic_order": "antiferromagnetic"}, "notes_on_the_results": {"notes": ["The remaining notes are on the crystal's structure and ground state.", "The lowest calculated mixture of competing phases rests on the fitted energy of V, with which that metal's compounds are usually off by 0.1 eV for each of its atoms, and seldom by over 0.3. Alloys and other metal-rich compounds of V are left out in r²SCAN+U, and one of them might lower the mixture.", "In rougher runs, whose k-points may differ, another magnetic order has nearly the lowest one's energy, and a gap in r²SCAN+U that is about 0.3 eV narrower.", "A non-collinear magnetic order, of which none was calculated, is likely to be lower.", "In its magnetic order, a distortion strains the crystal by up to 0.4% and shifts atoms by up to 0.03 Å, which is averaged out in the structure that is given."]}, "run_times": {"this_property": ["HSE06 single point with band energies (16 atoms, 48 k-points, bands at 6 k-points, spin-polarised): 4.9 min on 16 vCPUs (Intel Xeon)."]}}